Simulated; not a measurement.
{"formula": "BaSiTeO6", "space_group": "P312", "property": "lattice thermal conductivity", "of": {"temperature_K": 600}, "method": {"name": "the phonons' Boltzmann equation with three-phonon, four-phonon and isotope scattering, and wave-like tunnelling between branches, on forces from r²SCAN", "program": "The DFT code, phono3py 4.13 and FourPhonon 1.3, with our own scripts for the force constants", "known_error": "In our test of r²SCAN near 300 K on 44 crystals that are bonded in three dimensions, it lay typically 13% above single crystals' measured values and 50% above polycrystals', and one in ten was off by a factor of 2."}, "notes": ["The crystal is taken as perfectly ordered, and any mixing of its elements on one kind of site, as in a solid solution, would usually lower the conductivity, and greatly if their masses differ widely.", "The conductivity is a mean over directions, for the perfect lattice as it is at 0 K, whether or not that survives to this temperature.", "The force constants were fitted to the forces in 158 randomly displaced supercells, with Born charges found by perturbation theory with r²SCAN.", "The strongest bonds set the cubic forces' share, which says little of a loosely held atom.", "The carriers' medians are weighted by the heat that each mode carries, and that of the free path needn't be the product of the other two. These medians follow whichever modes still carry the heat, so more scattering can raise them.", "The carriers' speed along a direction is only its part that way, and the figures that name no direction are of the mean.", "Branches are counted from the lowest at each wavevector.", "The phonons' mesh has 1,089 wavevectors, and a listed mode's share of the heat is that of all its equivalent wavevectors together. The modes nearest Γ also stand for the longer waves that the mesh misses, so their shares, and those of the lowest frequencies, depend on the mesh.", "Tunnelling between branches is in the conductivity, and is left out of the shares of the heat and of the medians.", "Wavevectors q are in the reciprocal axes of the conventional cell.", "The values leave out spin–orbit coupling.", "The remaining notes are on the crystal's structure and ground state.", "The gap in r²SCAN is typically 20 to 30% too narrow, by our tests."], "structure": {"cell": {"a": 4.98, "c": 5.849}, "sites": [["Ba", "1a", 0, 0, 0], ["Si", "1d", "1/3", "2/3", 0.5], ["Te", "1f", "2/3", "1/3", 0.5], ["O", "6l", 0.0185, 0.3964, 0.6794]], "relaxed_in": "r²SCAN", "starting_structure": "a calculated one, made by putting other elements into a structure from the Materials Project or the Crystallography Open Database and relaxing it with the learned potential PET-OMat"}, "values": {"conductivity_W_per_m_K": 4.2, "conductivity_by_axis_W_per_m_K": {"a": 5.1, "b": 5.1, "c": 2.4}, "isotopically_pure_conductivity_W_per_m_K": 4.2, "conductivity_in_100_nm_grains_W_per_m_K": 3.4, "conductivity_by_axis_within_one_100_nm_grain_W_per_m_K": {"a": 4.2, "b": 4.2, "c": 1.9}, "frequency_below_which_heat_is_carried_in_100_nm_grains_cm-1": {"50%": 93, "90%": 308}, "percent_of_heat_by_the_lowest_three_branches_in_100_nm_grains": 55, "lattice_thermal_diffusivity_mm2_per_s": 1.6, "isochoric_heat_capacity_MJ_per_m3_K": 2.67, "heat_carriers": {"median_free_path_nm": 12, "median_speed_km_per_s": 2.8, "median_lifetime_ps": 4.8, "percent_of_heat_capacity_that_carries_half_the_heat": 2.3}, "heat_carriers_along_the_best_direction": {"median_speed_km_per_s": 2.2, "median_lifetime_ps": 4.2, "percent_of_heat_capacity_that_carries_half_the_heat": 1.5}, "heat_carriers_along_the_worst_direction": {"median_speed_km_per_s": 2.0, "median_lifetime_ps": 6.7, "percent_of_heat_capacity_that_carries_half_the_heat": 0.47}, "frequency_below_which_heat_is_carried_cm-1": {"50%": 77, "90%": 251}, "percent_of_heat_by_frequency_cm-1": {"0 to 50": 26, "50 to 100": 37, "100 to 150": 13, "150 to 200": 10, "200 to 250": 4, "250 to 300": 1, "300 to 350": 3, "350 to 400": 2, "over 400": 4}, "percent_of_heat_by_branch": {"1": 16, "2": 19, "3": 27, "4": 6, "5": 7, "6": 10, "7 to 27": 14}, "modes_that_carry_the_most_heat": [{"branch": 3, "at": "q = (1/11, 0, 0)", "equivalent_wavevectors": 6, "frequency_cm-1": 49, "speed_km_per_s": 6.5, "lifetime_ps": 22, "percent_of_heat": 7.8}, {"branch": 3, "at": "q = (1/11, 0, 1/9)", "equivalent_wavevectors": 12, "frequency_cm-1": 55, "speed_km_per_s": 5.9, "lifetime_ps": 8.1, "percent_of_heat": 4.1}, {"branch": 2, "at": "q = (1/11, 0, 1/9)", "equivalent_wavevectors": 12, "frequency_cm-1": 33, "speed_km_per_s": 3.3, "lifetime_ps": 20, "percent_of_heat": 3.1}, {"branch": 1, "at": "q = (1/11, 0, 1/9)", "equivalent_wavevectors": 12, "frequency_cm-1": 30, "speed_km_per_s": 3.7, "lifetime_ps": 14, "percent_of_heat": 2.7}, {"branch": 3, "at": "q = (0, 0, 1/9)", "equivalent_wavevectors": 2, "frequency_cm-1": 34, "speed_km_per_s": 5.2, "lifetime_ps": 35, "percent_of_heat": 2.6}, {"branch": 2, "at": "q = (1/11, 0, 0)", "equivalent_wavevectors": 6, "frequency_cm-1": 28, "speed_km_per_s": 4.0, "lifetime_ps": 14, "percent_of_heat": 1.9}, {"branch": 3, "at": "q = (1/11, 0, 2/9)", "equivalent_wavevectors": 12, "frequency_cm-1": 72, "speed_km_per_s": 4.2, "lifetime_ps": 5.2, "percent_of_heat": 1.1}, {"branch": 1, "at": "q = (1/11, 0, 0)", "equivalent_wavevectors": 6, "frequency_cm-1": 17, "speed_km_per_s": 2.3, "lifetime_ps": 23, "percent_of_heat": 1.1}], "heat_capacity_weighted_anharmonic_linewidth_percent_of_frequency": 2.3, "cubic_forces_at_classical_thermal_displacements_percent_of_harmonic": 16, "four_phonon_percent_of_heat_carrying_phonons_scattering": 10, "tunnelling_percent_of_conductivity": 7}, "ground_state": {"method": "r²SCAN", "program": "dft", "energy_above_hull_meV_per_atom": 18, "magnetic_order": "none"}, "notes_on_the_results": {"notes": ["The conductivity would be 11% higher without four-phonon scattering, and 1% lower in the relaxation-time approximation.", "Our own correction for the longest sound waves, which phono3py's mesh samples poorly, gives 9% of the conductivity.", "The grains' walls are taken to scatter every phonon. The conductivity in grains includes 0.32 W/(m K) of tunnelling, which was calculated again with the walls' scattering added to the modes' widths. The values by axis within one grain include tunnelling.", "Tunnelling isn't calculated again for the mean values without four-phonon scattering and with one isotope of each element, but is held at 0.31 W/(m K).", "By the fitted force constants, the lowest optical mode at Γ is 95 cm⁻¹, moving the atoms mostly perpendicular to c, with 64% of its kinetic energy on Ba, 18% on Te and 15% on O; and the lowest mode of the waves that double the cell, at L, is 60 cm⁻¹, moving the atoms mostly perpendicular to c, with 67% of its kinetic energy on Ba, 16% on Te and 14% on O. A mode can be low because its atoms are heavy, so these shares needn't show which atom is held most loosely.", "A separate calculation of its harmonic spectrum, by frozen waves, found no imaginary mode at its own wavevectors."]}, "run_times": {"this_property": ["Drawing of randomly displaced supercells: 1 s on 4 vCPUs (AMD EPYC).", "r²SCAN single point, 158 runs: from 8 s (27 atoms, 2×2×2 k-mesh) to 29 s (36 atoms, 12 k-points) on 4 vCPUs, summing to 41 min.", "r²SCAN single point, 4 runs (45 atoms, 12 k-points): 5 to 10 s each on 16 vCPUs (AMD EPYC), summing to 29 s.", "r²SCAN DFPT permittivity and Born charges with their ground state (9 atoms, 81 k-points, further k-points of its own for the field's response): 17 s on 4 vCPUs (AMD EPYC).", "phono3py and FourPhonon, phonon Boltzmann transport with three-phonon scattering and randomly sampled four-phonon processes, after a fit of force constants to given forces (9 atoms, 1,089 three-phonon q-points): 6.1 min on 16 vCPUs (Intel Xeon).", "Together these used 4.5 vCPU-hours."]}}